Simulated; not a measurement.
{"material": "Ag/Co", "family": "boundaries between two metals", "design": {"metal": "Ag", "partner": "Co"}, "subject": "The boundary between the closest-packed planes of two metals", "method": "The DFT code: r²SCAN with PAW at 420 eV and Gaussian smearing of 0.2 eV, extrapolated to none, with Fe, Co and Ni ferromagnetic. A periodic stack has five closest-packed layers of each metal, in the smallest cell of any rotation that matches within 3%, or else 5%. The learned potential PET-OMat picks the best of 16 translations and sets the stack's period, and DFT then relaxes the atoms. Co is fcc. The clean faces are slabs of eight layers.", "check_against_measurements": {"summary": "Seven pairs were compared with values from hot multilayers and particles: Ag/Ni (0.76 J/m² for epitaxial layers, Josell 1993, or 0.44, Lewis 2000, while ours is turned by 30°), Ag/Co and Ag/Fe (An 2002 and 2003), Al/Pb (Shi 2002), Cu/Co (Watanabe 2008), Cu/Fe (0.52 to 3.3, Monzen 2002 and others) and Cu/Mo (only the geometric mean of an estimate of 0.5 to 2.0, Yeom 2024). The change between two pairs was 0.19 J/m² off, against 0.51 for predicting no change, but for the two pairs that were measured lowest, ours were 4.0 and 2.1 times the values for the same planes. No pair with Au or an hcp metal was checked, and nor was the work of separation.", "properties": {"energy of the boundary between the two metals": {"bar": "missed, with an error of 0.58 in the logarithm of the ratio between two pairs, against a bar of 0.45 and 1.07 for predicting no change, though it met an easier bar of 0.30 J/m² in their difference", "least_change_taken_as_resolved": "0.3 J/m²"}}}, "limits": "The boundary is abrupt, clean and at 0 K, and whether the two metals would mix or react there isn't tested. Its rotation is the one that gives a small cell, which needn't be the lowest in energy, and a real film may choose another. The result is the mean of the stack's two boundaries.", "values": [{"property": "energy of the boundary between the two metals", "value": 1.13, "unit": "J/m²"}, {"property": "work of separation", "value": 2.185, "unit": "J/m²"}], "report": "Ag is fcc, with neighbours 2.903 Å apart in its (111) plane, whose clean face costs 0.91 J/m².\nCo is fcc, with neighbours 2.485 Å apart in its (111) plane, whose clean face costs 2.41 J/m². In the joint it has 1.96 µB an atom.\nThe joint's cell sets 3 Ag against 4 Co in each of five layers. To fit, their closest-packed rows are turned 30° apart, and they share a mismatch of 1.2%. The learned potential PET-OMat found and first relaxed its structure, and r²SCAN in the DFT code relaxed its atoms further if its forces asked for that. The stack's period is the potential's, and DFT's stress corrects the energy for it.\nAt 0 K the boundary costs 1.13 J/m² over the equally strained crystals. Parting it into the two unstrained, clean faces takes 2.19 J/m².", "cells": [{"cell": "periodic stack of the two metals", "dft_version": "0.2.0", "k_mesh": [13, 13, 3], "energy_eV": -216687.04974038998, "stress_GPa": [[2.3309, -0.006, 0.0048], [-0.006, 2.3765, 0.002], [0.0048, 0.002, 0.1277]], "total_site_moment_bohr_magnetons": 39.23, "start_made_by": "relaxation in the learned potential PET-OMat", "start_angstrom": {"symbols": ["Ag", "Ag", "Ag", "Ag", "Ag", "Ag", "Ag", "Ag", "Ag", "Ag", "Ag", "Ag", "Ag", "Ag", "Ag", "Co", "Co", "Co", "Co", "Co", "Co", "Co", "Co", "Co", "Co", "Co", "Co", "Co", "Co", "Co", "Co", "Co", "Co", "Co", "Co"], "cell": [[4.998298, 0.0, 0.0], [2.499149, 4.328653, 0.0], [-0.001922, 0.66473, 22.3462]], "positions": [[5.154115, 2.729867, -0.017135], [4.334532, 1.252357, 2.371441], [3.50697, -0.192305, 4.781079], [5.170911, 2.695668, 7.191197], [4.319812, 1.25493, 9.596663], [2.65551, 1.218326, -0.018704], [1.832699, -0.188951, 2.39258], [1.004764, -1.632762, 4.780994], [2.674881, 1.251487, 7.167891], [1.853649, -0.159407, 9.587164], [0.179021, -0.191057, -0.038781], [-0.663395, -1.631516, 2.371144], [-1.497779, -3.073644, 4.781195], [0.174295, -0.188537, 7.190481], [-0.641969, -1.666624, 9.575863], [10.307711, 5.530992, 11.93592], [9.082519, 4.790075, 13.931607], [7.82321, 4.080098, 15.946139], [10.316621, 5.542841, 17.975401], [9.101467, 4.804747, 19.96794], [9.045722, 3.278649, 11.994761], [7.804011, 2.636787, 13.938598], [6.56763, 1.911926, 15.957191], [9.089784, 3.369667, 17.966086], [7.840629, 2.726901, 19.903785], [7.902604, 5.529609, 11.974618], [6.578907, 4.831749, 13.935438], [5.329159, 4.091404, 15.950705], [7.818866, 5.501384, 17.97223], [6.503897, 4.80349, 19.9447], [6.539154, 3.438486, 12.007022], [5.326435, 2.639885, 13.942664], [4.072996, 1.923296, 15.960603], [6.567553, 3.365842, 17.964366], [5.344577, 2.566441, 19.900371]]}, "relaxed_by_dft_angstrom": {"symbols": ["Ag", "Ag", "Ag", "Ag", "Ag", "Ag", "Ag", "Ag", "Ag", "Ag", "Ag", "Ag", "Ag", "Ag", "Ag", "Co", "Co", "Co", "Co", "Co", "Co", "Co", "Co", "Co", "Co", "Co", "Co", "Co", "Co", "Co", "Co", "Co", "Co", "Co", "Co"], "cell": [[4.998298, 0.0, 0.0], [2.499149, 4.328653, 0.0], [-0.001922, 0.66473, 22.3462]], "positions": [[5.157408, 2.72742, 0.015735], [4.335498, 1.252073, 2.389272], [3.506232, -0.19207, 4.780751], [5.170223, 2.695536, 7.174055], [4.319653, 1.254532, 9.557025], [2.658674, 1.219828, 0.016407], [1.833315, -0.189858, 2.407979], [1.004398, -1.632837, 4.780608], [2.673774, 1.251577, 7.152359], [1.849681, -0.161187, 9.550319], [0.179596, -0.190206, 0.001432], [-0.662442, -1.632435, 2.387611], [-1.49753, -3.073812, 4.78036], [0.173196, -0.189233, 7.172517], [-0.645912, -1.663609, 9.543347], [10.30646, 5.528077, 11.894696], [9.083246, 4.789211, 13.909598], [7.824186, 4.07822, 15.943814], [10.315692, 5.543385, 17.998521], [9.101446, 4.809496, 20.009008], [9.04532, 3.279586, 11.96169], [7.805944, 2.634401, 13.921421], [6.566596, 1.912719, 15.95757], [9.089225, 3.370454, 17.983246], [7.842072, 2.731027, 19.935456], [7.897948, 5.525682, 11.937867], [6.580528, 4.829942, 13.917042], [5.331227, 4.09213, 15.950036], [7.81762, 5.50211, 17.991546], [6.50661, 4.806511, 19.982892], [6.539692, 3.437257, 11.978731], [5.326958, 2.638125, 13.930122], [4.073467, 1.926171, 15.963001], [6.566547, 3.366605, 17.97774], [5.344919, 2.565275, 19.929444]]}}], "run_times": ["r²SCAN equation of state in the DFT code, 2 runs (1 atoms): 14 to 20 s each on 16 vCPUs (Intel Xeon).", "search for the joint's structure with the learned potential PET-OMat (35 atoms): 13 s on 16 vCPUs (AMD EPYC).", "r²SCAN relaxation (35 atoms): 2,106 s on 60 vCPUs (AMD EPYC).", "r²SCAN energy of the strained crystal, 4 runs (1 atoms): 29 to 50 s each on 16 vCPUs (AMD EPYC, Intel Xeon).", "r²SCAN relaxation, 2 runs (8 atoms): 14 to 38 s each on 16 vCPUs (AMD EPYC, Intel Xeon)."]}